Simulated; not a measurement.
{"formula": "BaYMn2O5", "space_group": "P4/mmm", "property": "vacancy", "of": {"defect": "Mn vacancy", "charge": 0}, "method": {"name": "r²SCAN+U (U = 1.7 eV on Mn) supercell, relaxed in a fixed cell", "program": "dft", "known_error": ""}, "notes": ["It is in an antiferromagnetic supercell of 72 atoms that repeats every 10.9 Å.", "No start put an electron or a hole on a chosen atom, so a lower state in which one is trapped may have been missed.", "With a U, the energy of elemental Mn has a shift that is fitted to measured formation enthalpies.", "In the compound the chemical potential of Mn is at most its element's, and wherever it is lower, the vacancy costs less by as much.", "The remaining notes are on the crystal's structure and ground state.", "A measured crystal that otherwise matches it is reported with a distortion to a lower symmetry, which the calculated one lacks.", "r²SCAN+U can choose the wrong magnetic order, or give one to a crystal that really has none."], "caution": "Some of these results are doubtful; see the notes after them.", "values": {"formation_energy_with_its_atom_put_in_its_element_eV": 2.76, "the_same_with_no_atom_moved_eV": 5.22, "element_as": "Mn's fitted energy", "change_of_net_moment_muB": 5.7}, "structure": {"cell": {"a": 3.933, "c": 7.602}, "sites": [["Ba", "1a", 0, 0, 0], ["Y", "1b", 0, 0, 0.5], ["Mn", "2h", 0.5, 0.5, 0.2679], ["O", "1c", 0.5, 0.5, 0], ["O", "4i", 0, 0.5, 0.3153]], "relaxed_in": "r²SCAN+U (U = 1.7 eV on Mn)", "starting_structure": "a calculated one from the Materials Project"}, "ground_state": {"method": "r²SCAN+U", "program": "dft", "energy_above_hull_meV_per_atom": 0, "magnetic_order": "antiferromagnetic", "kind_of_order_is_decided_in_this_method": false}, "notes_on_the_results": {"notes": ["The energy with no atom moved is rough, since it adds the gain by relaxing as found on the relaxation's coarser k-points.", "Relaxing moves the nearest atoms: 5 O by 0.20 Å outwards.", "The defect shifts the Fermi level of so small a cell, so the energy can lie 0.5 eV above a lone defect's.", "The final run's finer k-points raised the vacancy's energy by 0.13 eV, which is included. A learned potential (PET-OMat) gave DFT its first guess. It finds the crystal itself ready to distort, which may be its own error, so it didn't look for other minima, and one may be lower.", "The remaining notes are on the crystal's structure and ground state.", "The Mn ions lie on a symmetry axis and, by a rough count from the net moment, may have their d level partly filled, and no run started from a Jahn–Teller distortion that alternates from ion to ion. So r²SCAN+U could have missed a gap that needs such a distortion, or an order of the orbitals or charges.", "The crystal comes out as a metal with its U, which suits insulators: a U favours moments, and an order of charges or orbitals that would open a gap can be missed."]}, "run_times": {"this_property": ["The learned potential PET-OMat, relaxations of a supercell with a vacancy (71 atoms, 1 defect position): 41 s on 16 vCPUs (AMD EPYC).", "r²SCAN+U relaxation in a fixed cell, 2 runs (16 k-points, spin-polarised): 75 s (72 atoms, 7 steps) and 94 s (71 atoms, 10 steps) on 16 vCPUs (AMD EPYC).", "r²SCAN+U single point, 4 runs (spin-polarised): from 13 s (9 atoms, 1,152 k-points) to 4.7 min (72 atoms, 144 k-points) on 16 vCPUs (AMD EPYC), summing to 9.1 min.", "r²SCAN+U single point (9 atoms, 128 k-points, spin-polarised): 14 s on 4 vCPUs (AMD EPYC).", "Together these used 3.4 vCPU-hours.", "Its runs, timed or not, include those on the perfect crystal, but not any shared ones behind its element's energy."]}}